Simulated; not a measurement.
{"formula": "La2MgZn3Ge4", "space_group": "P-4m2", "property": "optical response and colour of a metal", "method": {"name": "r²SCAN", "program": "dft", "known_error": "In our tests on 21 metals, its reflectance near 633 nm missed the measured one by 4 percentage points in the median, but by 19 to 28 in copper, TiN and AuAl₂, and in an earlier test by 38 in VN."}, "notes": ["The spectrum is that of independent particles, without local fields or spin–orbit coupling. The free electrons' damping isn't calculated, but taken as 0.1 eV. The transitions between bands are smeared by 0.1 eV, and their lifetimes, which would smooth peaks and dips, are left out.", "A reflectance is a flat surface's at normal incidence, and the colour is that of its mirror reflection in daylight. They and ε are means over polarisations. The film is free-standing and has that mean ε, and the sunlight is AM1.5G. The sphere is far smaller than the wavelength, and a value for a range is a mean over photon energy. The dip is the lowest clear local minimum from 390 to 750 nm, and its place is only rough.", "r²SCAN misplaces the f levels of La, so the transitions from or to them are unreliable.", "The lowest plasmon is taken as the first energy at which ε₁ rises through zero with an ε₂ under 2, or under 5 if that zero is sharp. The strongest peak of energy loss can lie far higher. Over 8 eV ε₁ often grazes zero, so the plasmon can be many eV wide, and another zero could have counted. Its energy hasn't been tested against measurement."], "structure": {"cell": {"a": 4.465, "c": 10.314}, "sites": [["La", "2g", 0, 0.5, 0.2677], ["Mg", "1a", 0, 0, 0], ["Zn", "1b", 0.5, 0.5, 0], ["Zn", "2g", 0, 0.5, 0.6195], ["Ge", "1c", 0.5, 0.5, 0.5], ["Ge", "1d", 0, 0, 0.5], ["Ge", "2g", 0, 0.5, 0.8576]], "relaxed_in": "r²SCAN", "starting_structure": "a calculated one from the Alexandria database"}, "values": {"unscreened_plasma_energy_of_free_electrons_eV": 3.96, "least_unscreened_plasma_energy_over_polarisations_eV": 2.01, "polarisation_of_plasmon_and_onset": "across c", "lowest_plasmon_eV": 14.01, "interband_onset_eV": null, "reflectance_percent": {"450 nm": 57, "550 nm": 55, "633 nm": 54, "650 nm": 54}, "permittivity_at_633_nm": {"ε1": 5.3, "ε2": 25}, "dip_in_reflectance": {"wavelength_nm": 720, "reflectance_percent": 53}, "interband_ε2": {"0.5 eV": 46, "0.75 eV": 33, "1 eV": 21, "1.25 eV": 25, "1.5 eV": 25, "2 eV": 25, "3 eV": 20, "5 eV": 7.1}, "colour_CIELAB": {"L*": 79, "a*": 0, "b*": -2, "C*": 2}, "sunlight_absorbed_by_an_opaque_piece_percent": 42, "daylight_through_a_10_nm_film_percent": 18, "width_of_hyperbolic_range_eV": 0.0, "absorption_of_a_small_sphere_in_water_um2_per_um3": {"400 to 700 nm": 11, "700 to 1350 nm": 5.2}, "mean_interband_ε2_from_800_to_2500_nm": 28}, "ground_state": {"method": "r²SCAN", "program": "dft", "energy_above_hull_meV_per_atom": 41, "magnetic_order": "none"}, "notes_on_the_results": {"notes": ["The free electrons' plasma energy is 3.96 eV (4.6 across c and 2.0 along c). The plasmon is given for light polarised across c, where the crystal conducts best. That polarisation's ε₁ first rises through zero at 1.19 eV, but with an ε₂ of 22 that is too damped to count as a plasmon. The lowest zero that is sharp, or has little loss, is the plasmon at 14.01 eV.", "Up to 8 eV, the mean ε₂ of the transitions between bands has a local peak of 27 at 1.4 eV. For light polarised across c, the ε₂ of the transitions between bands is already over 1 at 0.3 eV, the lowest energy that is looked at, so no onset is given. A clear window, in which it stays under 1 just above the plasmon, is looked for only where the plasmon lies under 5 eV.", "At 633 nm, depending on the polarisation, it reflects 53% across c and 58% along c, a contrast of 5 points.", "The absorption of a small sphere of it in water has no strong, clear peak between 0.5 and 5 eV, but rises to 72 μm² per μm³ by 5 eV. The sphere's plasmon needs ε₁ near −3.5 and a small ε₂.", "From 0.34 eV to 1.19 eV, ε₁ is negative for one polarisation and positive for another, and that is the widest of several such stretches. But to count as hyperbolic it has to be larger in size than ε₂ in both, and no such range is 0.05 eV wide. Within that stretch it comes nearest at 0.94 eV, where ε is −18 + 23i across c and 19 + 25i along c."]}, "run_times": {"this_property": ["r²SCAN single point with independent-particle optics (10 atoms, 294 k-points, 147-point k-mesh for the optics, 146 bands, k·p interpolation between the k-points): 1.7 min on 4 vCPUs (AMD EPYC)."]}}